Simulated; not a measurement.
{"formula": "Y7Ga2Te2", "space_group": "Imm2", "property": "a calculation that gave no result", "of": {"calculation": "a search for hops corrected by DFT", "settings": {"ion": "Y", "by": "interstitial", "directions": 1}}, "method": {"name": "a search for hops corrected by DFT, for the crystal as relaxed in r²SCAN", "program": "UPET 0.3.1, and the DFT code"}, "notes": ["The remaining notes are on the crystal's structure and ground state.", "r²SCAN can give a metal moments that are too large, or that the real one lacks, and can choose the wrong order."], "structure": {"cell": {"a": 4.27, "b": 15.118, "c": 9.541}, "sites": [["Y", "2a", 0, 0, 0], ["Y", "4d", 0, 0.131, 0.4027], ["Y", "4d", 0, 0.3181, 0.614], ["Y", "4d", 0, 0.3535, 0.2439], ["Ga", "4d", 0, 0.2333, 0.9182], ["Te", "2a", 0, 0, 0.6586], ["Te", "2b", 0, 0.5, 0.7634]], "relaxed_in": "r²SCAN", "starting_structure": "a calculated one from the Alexandria database"}, "ground_state": {"method": "r²SCAN", "program": "dft", "energy_above_hull_meV_per_atom": 1, "magnetic_order": "antiferromagnetic"}, "notes_on_the_results": {"notes": ["No barrier is given for interstitial Y, since DFT didn't settle the saddle in 10 steps from the learned potential's structure. The search ran in the learned potential PET-OMat, in a supercell of 88 atoms that repeats every 12.8 Å, with the crystal's lattice held. The interstitial is neutral, since the crystal is a metal. As the potential relaxes it in this supercell, without DFT, the interstitial can rest in several forms. Form A is at (0.00, 0.44, 0.00), with 3 Te at 2.88 to 2.94 Å, 1 Ga at 3.02 Å and 3 Y at 2.98 Å. Form B, which is 0.50 eV higher, is at (0.00, 0.44, 0.42), with 3 Te at 3.26 Å, 2 Ga at 3.29 Å and 4 Y at 2.85 to 3.05 Å. Form C, which is 0.51 eV higher, is at (0.00, 0.13, 0.85), with 1 Ga at 2.75 Å, 1 Te at 2.92 Å and 5 Y at 2.93 to 3.38 Å (1 atom of Ga has moved 1.1 Å). Form D, which is 0.55 eV higher, is a pair of Y atoms 2.73 Å apart that share one Y1 site. In r²SCAN, form A is the lowest, and form D is 0.41 eV higher and form B is 0.55 eV higher. Energies are counted from the interstitial's lowest form, and the potential's values, in the same supercell, are in brackets. Those values, all of the potential's other figures below and the lengths of the hops come from structures that the potential relaxed and DFT didn't. The interstitial's hops calculated in r²SCAN are one from form D to form B, in which 2 atoms move together, by 1.28 and 1.02 Å, with its saddle at 0.58 eV (0.57); one from form A to form C, in which 2 atoms move together, by 2.64 and 2.37 Å, at 1.28 eV (0.68). DFT's steps broke off before they had settled the saddle at 1.28 eV, so that energy is only the last step's, and is no result. The potential's own energies, on structures that it relaxed and DFT didn't, give 0.57 eV in this supercell. Taken as they stand, DFT's give a path along a at 0.58 eV. That figure comes from a run that broke down, so it is no result. In the supercell the potential has 0.57 eV for the saddle that limits its own easiest path, and on the same structures, with no atom moved, a second potential, MACE-MPA-0, has 0.35 eV."]}, "run_times": {"this_calculation": ["The learned potential PET-OMat, relaxations and nudged elastic bands for an interstitial's hops, then single points of the smaller cell in MACE-MPA-0 (89 atoms, at least 23 paths, minima and saddles relaxed again with 265 atoms): 38 min on 16 vCPUs (AMD EPYC).", "The learned potential PET-OMat, finite-difference Hessian to precondition DFT's steps, 5 runs (89 atoms): 47 to 96 s each on 4 vCPUs (AMD EPYC), summing to 5.0 min.", "r²SCAN single point, 22 runs (89 atoms, 32 k-points, spin-polarised): 13 to 48 min each on 16 vCPUs, summing to 9.6 h.", "Together these used 164 vCPU-hours."]}}